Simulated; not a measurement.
{"formula": "AgGaO2", "space_group": "Pna2_1", "property": "refractive index and optical absorption", "method": {"name": "r²SCAN by independent particles, moved to HSE06's gap, without excitons, local fields, phonons or spin–orbit coupling", "program": "dft", "known_error": "In our tests on 54 crystals with direct gaps over 1.2 eV, it missed the refractive index measured below the gap by 3% on average, while Abbe numbers were about a quarter too high, and absorption near the edge was often only half the measured."}, "notes": ["The onsets share the error of HSE06's gap. In our tests on 80 compounds of Cu or Ag, HSE06 missed the measured gap by 0.35 eV on average, and was usually too narrow.", "The remaining notes are on the crystal's structure and ground state.", "A real form can lie above another if it is made at high pressure or temperature. DFT can also misrank two forms, as r²SCAN puts rutile above anatase, and hcp Co above bcc.", "r²SCAN puts Cu's and Ag's filled d levels too high, so such a compound's gap is typically 0.8 to 1.5 eV too narrow, and can close."], "caution": "Some of these results are doubtful; see the notes after them.", "structure": {"cell": {"a": 5.532, "b": 7.162, "c": 5.502}, "sites": [["Ag", "4a", 0.0474, 0.1288, 0], ["Ga", "4a", 0.0622, 0.6243, 0.0039], ["O", "4a", 0.0396, 0.5815, 0.3334], ["O", "4a", 0.1177, 0.1672, 0.4269]], "relaxed_in": "r²SCAN", "starting_structure": "a measured one from the Crystallography Open Database"}, "values": {"refractive_index_at_long_wavelengths": 2.03, "electronic_permittivity": 4.13, "refractive_index_at_589_nm": 2.26, "refractive_index_at_589_nm_by_polarisation": {"along a": 2.19, "along b": 2.34, "along c": 2.26}, "birefringence_at_long_wavelengths": 0.018, "birefringence_at_589_nm": 0.145, "abbe_number": null, "onset_of_direct_absorption_at_1_per_μm_eV": 1.96, "onset_above_band_gap_eV": 0.11, "onset_of_direct_absorption_at_10_per_μm_eV": 3.75, "direct_absorption_at_589_nm_per_μm": 2.8, "efficiency_of_an_ideal_solar_cell_0.5_μm_thick_by_direct_absorption_percent": 21.7}, "ground_state": {"method": "r²SCAN", "program": "dft", "energy_above_hull_meV_per_atom": 89, "magnetic_order": "none"}, "notes_on_the_results": {"notes": ["Every transition is moved up by 1.14 eV, which makes the least direct gap 1.94 eV, as in HSE06. The band gap in HSE06 is 1.86 eV, and without phonons nothing is absorbed between the two.", "The transition across r²SCAN's least direct gap, at Γ, is weak: its Kane energy 2|p|²/m is 0.71 eV, as a mean over polarisations (1.1 along a, 0.00 along b and 1.1 along c). That is summed over the 2 transitions within about 0.03 eV of the lowest. The first transition at that point whose mean Kane energy is 1 eV or more lies 2.34 eV higher.", "Some polarisation reaches 1 per μm at 1.94 eV, and at 2.10 eV all of them do, a spread of 0.15 eV. By axis, it is first reached at 1.94 eV along a, 2.10 eV along b and 1.96 eV along c.", "Light of 589 nm lies above the direct gap, so the index there is the real part of a complex one, which we haven't tested and which can change fast with the wavelength. The mean index doesn't rise from 656 nm to 486, where it is 2.21 and 2.14, so it has no Abbe number.", "Sunlight (AM1.5G) offers 18.1 mA/cm² above the band gap of 1.86 eV, of which a film 500 nm thick on a mirror, with no reflection at its front, absorbs 15.2. With only the radiative loss of a perfect absorber with that gap, a film's efficiency would be 21.7%. That is as uncertain as the absorption near the edge.", "The shift exceeds the gap that it corrects, so the strength of the absorption near the edge is uncertain.", "Spin–orbit coupling, which is left out, narrows the band gap by 0.08 eV, and may move the onsets by as much.", "The remaining notes are on the crystal's structure and ground state.", "The crystal lies 89 meV per atom above another structure of this formula, one from the Materials Project in space group P6_3/mmc."]}, "run_times": {"this_property": ["HSE06 single point with band energies (16 atoms, 64 k-points, bands at 2 k-points): 2.3 min on 16 vCPUs (AMD EPYC).", "r²SCAN single point with independent-particle optics, 2 runs (16 atoms, 150 k-points): 39 s (1 k-point for the optics, 21 empty bands) and 8.5 min (48 empty bands) on 4 vCPUs (AMD EPYC).", "Together these used 73 vCPU-minutes."]}}